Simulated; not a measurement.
{"formula": "Mn3B", "space_group": "Cmcm", "property": "magnetocrystalline anisotropy and orbital moments", "method": {"name": "r²SCAN with spin–orbit coupling, in the projected form, by second variation, summed by tetrahedra, without the spins' canting", "program": "dft", "known_error": "On 20 ferromagnetic metals in our tests, given their measured structures and orders, it had the measured easy direction for 16 and the anisotropy constant within a factor of two for 10, but another order can reverse its sign. r²SCAN has no unique form for spins that can tilt. On 60 random magnets with small cells, in the DFT code but with smearing, older PAW data and coarser k-meshes, the spin–orbit part in its multicollinear form, which we trust less, differed from the projected form's by a median of 21%, and had the other sign for 6."}, "notes": ["The anisotropy is for 0 K, and includes the dipolar energy. We haven't tested the orbital moments against measurements.", "The remaining notes are on the crystal's structure and ground state.", "r²SCAN can give a metal moments that are too large, or that the real one lacks, and can choose the wrong order."], "caution": "The crystal's structure or ground state is in some doubt; see the notes after the results.", "values": {"anisotropy_constant_MJ_per_m3": 0.61, "anisotropy_energy_meV_per_magnetic_atom": 0.054, "easy_axis": "c", "hard_axis": "[1 −0.19 0]", "direction_is_clear_of_the_k_point_error": true, "orbital_moments_μB": {"spins along c": {"Mn1": 0.006, "Mn2": 0.007}, "spins along [1 0.70 0]": {"Mn1": 0.008, "Mn2": 0.009}}}, "structure": {"cell": {"a": 2.998, "b": 8.318, "c": 6.904}, "sites": [["Mn", "4c", 0, 0.0691, 0.25], ["Mn", "8f", 0, 0.3597, 0.0588], ["B", "4c", 0, 0.7635, 0.25]], "relaxed_in": "r²SCAN", "starting_structure": "a calculated one from the Alexandria database"}, "ground_state": {"method": "r²SCAN", "program": "dft", "energy_above_hull_meV_per_atom": 18, "magnetic_order": "antiferromagnetic"}, "notes_on_the_results": {"notes": ["In the calculated order, spins are opposed in all of the Mn2–Mn2 pairs at 2.47 Å and in half at 2.50 Å. An element's sites are numbered as they come in the structure. The real crystal's pattern can be another.", "Spin–orbit coupling is added to the collinear state by second variation. In r²SCAN the spin moments within atomic spheres are Mn1 ±2.95, Mn2 ±2.67, B ±0.08 μB.", "The easiest direction is c. Spins along [1 0.70 0] cost 0.054 meV per magnetic atom more, and along [1 −0.19 0], the hardest, 0.111. The barrier between the first two is K = 0.61 MJ/m³, to within about 0.01 from the k-points and how they are summed. The order has less symmetry than the crystal, and this is for the domain whose spins are reversed by the shortest step along [1 −1 0] and kept by that along [110].", "In meV per magnetic atom, the energy along [1 0.70 0] less that along c is made of +0.042 from spin–orbit coupling in second variation with smearing, +0.000 from removing the smearing and +0.012 from the dipolar fields between the atoms (without a sample's shape). Half the change in each element's spin–orbit energy is Mn +0.042, B +0.000. That splits what two elements cause together equally between them, and would add up to the first part if second order were exact.", "Orbital moments are means over a site's atoms, projected on orthogonalised (Löwdin) atomic orbitals, in second variation, and positive where parallel to the atom's spin.", "The dipolar part is summed over the spin density of the run without spin–orbit coupling. It leaves out each atom's field on itself, taking an atom to be all the points that lie nearest to it. With touching spheres as the atoms, it would be +0.013 meV per magnetic atom, in place of +0.012.", "In its projected form, r²SCAN sees the spin density only along the direction that is being tested, so a tilt of the spins away from that direction has no exchange field. Symmetry lets the spins cant when they lie along some of these directions. The projected form leaves out the energy of that canting, which can exceed the whole anisotropy, and reverse its sign.", "The finest k-mesh has 2,016 points. The directions' energies are summed on it by tetrahedra, which have no smearing but converge more slowly with the k-mesh. The density, the spin and orbital moments and the elements' shares have a Gaussian smearing of 0.1 eV. The PAW data and the cutoff, of 528 eV, are the defaults of the DFT code.", "The remaining notes are on the crystal's structure and ground state.", "In its magnetic order, a distortion shifts atoms by up to 0.08 Å, which is averaged out in the structure that is given."]}, "run_times": {"this_property": ["r²SCAN single point (16 atoms, 252 k-points, spin-polarised): 15 s on 8 vCPUs (Intel Xeon).", "NumPy and SciPy, dipolar sum over the spin density: 3 s on 8 vCPUs (Intel Xeon).", "r²SCAN single point with force-theorem magnetic anisotropy, continued from the converged state (16 atoms, 252 k-points, 2,016-point k-mesh for the non-self-consistent bands, spin-polarised): 6.5 min on 8 vCPUs (Intel Xeon).", "Together these used 54 vCPU-minutes."]}}